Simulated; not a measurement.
{"formula": "Y3AsO6", "space_group": "Cmc2_1", "property": "piezoelectric response", "method": {"name": "r²SCAN, from the Berry phases and stresses of strained cells, the Born charges and the vibrations at Γ, at 0 K", "program": "dft", "known_error": "In our tests of r²SCAN on three crystals like wurtzite, d₃₃ was 2 to 20% from the measured one, and a soft crystal's coefficients, or those whose electrons' and atoms' parts largely cancel, can be much further off."}, "notes": ["The remaining notes are on the crystal's structure and ground state.", "The gap in r²SCAN is typically 20 to 30% too narrow, by our tests."], "values": {"largest_longitudinal_e_C_per_m2": null, "largest_longitudinal_d_pC_per_N": null, "largest_shear_d_pC_per_N": null, "size_of_hydrostatic_d_pC_per_N": null, "largest_longitudinal_g_mV_m_per_N": null, "largest_thickness_coupling_k2_percent": null, "largest_shear_thickness_coupling_k2_percent": null, "largest_clamped_film_e31f_C_per_m2": null, "largest_harvesting_figure_GPa": null, "e_C_per_m2": null, "d_pC_per_N": null}, "structure": {"cell": {"a": 8.775, "b": 11.015, "c": 5.864}, "sites": [["Y", "4a", 0, 0.0973, 0], ["Y", "8b", 0.1952, 0.3924, 0.0406], ["As", "4a", 0, 0.3243, 0.5922], ["O", "4a", 0, 0.279, 0.1281], ["O", "4a", 0, 0.4611, 0.7704], ["O", "8b", 0.1536, 0.2447, 0.7266], ["O", "8b", 0.1637, 0.0133, 0.2692]], "relaxed_in": "r²SCAN", "starting_structure": "a calculated one from the Alexandria database"}, "ground_state": {"method": "r²SCAN", "program": "dft", "energy_above_hull_meV_per_atom": 72, "magnetic_order": "none"}, "notes_on_the_results": {"notes": ["No reliable coefficients were found. A vibration at Γ is imaginary, at 78i cm⁻¹, so in r²SCAN the crystal would distort, unless zero-point motion or heat holds it. The response to a strain is given only at a minimum. That vibration's kinetic energy is 53% As, 30% O and 16% Y. Moving the atoms along the vibration at 78i cm⁻¹ would lower the space group to P2_1."]}, "run_times": {"this_property": ["r²SCAN DFPT Γ-point phonons, permittivity and Born charges with their ground state (20 atoms, 36 k-points, further k-points of its own for the field's response): 46 s on 16 vCPUs (AMD EPYC)."]}}